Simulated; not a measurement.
{"formula": "CsCuInP6O18", "space_group": "P-1", "property": "relaxed structure and formation energy", "method": {"name": "r²SCAN", "program": "dft", "known_error": "On oxides and halides in our tests, it missed measured formation enthalpies by 0.07 eV per atom and volumes by 1% on average. Its competing phases and elements may have used any of our builds. Put on one zero, their energies agreed within 0.13 meV per atom in nine of ten, but about one magnetic run in fifty ended in another state."}, "notes": ["The hull is built from a list of measured and predicted phases of these elements, in the same method. Most of those were relaxed by a learned potential and then loosely by DFT, which in a few left the potential's cell as it was.", "In our tests the cohesive energies of 22 transition metals missed by 0.4 eV per atom on average, and a compound carries its elements' errors in proportion.", "A label such as P1 counts that element's sites, in the structure's order.", "r²SCAN can choose the wrong magnetic order, or give one to a crystal that really has none."], "caution": "Some of these results are doubtful; see the notes after them.", "values": {"formation_energy_eV_per_atom": -2.211, "energy_above_hull_meV_per_atom": 0, "cohesive_energy_eV_per_atom": 5.12, "band_gap_eV": 1.45, "gap_is_direct": true, "least_direct_gap_eV": 1.45, "density_g_per_cm3": 3.28, "volume_Å3_per_atom": 14.71, "magnetic_order": "ferromagnetic", "kind_of_order_is_decided_in_this_method": false, "net_moment_μB_per_formula_unit": 1.0, "dimensions_of_bonding": 3, "is_polar": false, "nearest_neighbours_Å": {"P–O": 1.47, "Cu–O": 1.94, "In–O": 2.14, "Cs–O": 2.99}, "neighbours": {"Cs": "8 O at 2.99 to 3.72 Å [2 more O at 3.98 Å]", "Cu": "6 O (2 at 1.94, 2 at 2.01 and 2 at 2.38 Å) [CuO₆ octahedron, uneven bonds]", "In": "6 O at 2.14 Å [InO₆ octahedron]", "P1, P2 and P3": "4 O at 1.47 to 1.60 Å", "O1, O5 and O7": "2 P at 1.57 to 1.60 Å (134 to 140° apart)", "O2 and O9": "1 P at 1.50 to 1.51 Å, 1 In at 2.14 Å (P–O–In 128 to 130°) and 1 Cs at 3.35 to 3.72 Å", "O3": "1 P at 1.49 Å, 1 Cu at 2.01 Å (P–O–Cu 135°) and 1 Cs at 3.54 Å", "O4": "1 P at 1.49 Å and 1 In at 2.14 Å (P–O–In 134°)", "O6": "1 P at 1.49 Å and 1 Cu at 1.94 Å (P–O–Cu 128°)", "O8": "1 P at 1.47 Å, 1 Cu at 2.38 Å (P–O–Cu 121°) and 1 Cs at 2.99 Å"}, "shortest_distances_of_other_pairs_Å": {"Cs–P": 4.0}, "lowest_mixture_of_other_formulas": [{"formula": "InP3O9", "space_group": "Cc", "share_of_atoms": 0.481, "formation_energy_eV_per_atom": -2.269, "structure_is_from": "the Materials Project"}, {"formula": "CuP2O6", "space_group": "C2/c", "share_of_atoms": 0.333, "formation_energy_eV_per_atom": -1.973, "structure_is_from": "the Materials Project"}, {"formula": "CsPO3", "space_group": "P2_1/c", "share_of_atoms": 0.185, "formation_energy_eV_per_atom": -2.452, "structure_is_from": "the Materials Project"}], "energy_above_that_mixture_meV_per_atom": -6}, "structure": {"cell": {"a": 5.146, "b": 8.9, "c": 9.391, "alpha": 86.45, "beta": 74.24, "gamma": 73.67}, "sites": [["Cs", "1a", 0, 0, 0], ["Cu", "1e", 0.5, 0.5, 0], ["In", "1f", 0.5, 0, 0.5], ["P", "2i", 0.06, 0.5412, 0.8013], ["P", "2i", 0.1005, 0.7575, 0.5455], ["P", "2i", 0.4998, 0.7571, 0.2503], ["O", "2i", 0.1703, 0.6067, 0.6399], ["O", "2i", 0.1769, 0.8891, 0.6021], ["O", "2i", 0.1841, 0.5974, 0.9069], ["O", "2i", 0.1934, 0.2086, 0.4673], ["O", "2i", 0.1945, 0.3588, 0.7645], ["O", "2i", 0.2507, 0.4256, 0.1653], ["O", "2i", 0.3156, 0.6901, 0.3924], ["O", "2i", 0.401, 0.7462, 0.1191], ["O", "2i", 0.4802, 0.0854, 0.7113]], "relaxed_in": "r²SCAN", "before_relaxation": {"source": "a calculated one from the Materials Project", "space_group": "P1", "cell": {"a": 5.219, "b": 9.141, "c": 9.365, "alpha": 86.68, "beta": 74.61, "gamma": 74.03}, "sites": [["Cs", "1a", 0, 0, 0], ["Cu", "1a", 0.4935, 0.5203, 0.0232], ["In", "1a", 0.4937, 0.0218, 0.5214], ["P", "1a", 0.0562, 0.5624, 0.8179], ["P", "1a", 0.0885, 0.7841, 0.5666], ["P", "1a", 0.4907, 0.2666, 0.7758], ["P", "1a", 0.4949, 0.7764, 0.2699], ["P", "1a", 0.8971, 0.2587, 0.479], ["P", "1a", 0.9293, 0.4801, 0.2277], ["O", "1a", 0.1603, 0.6328, 0.657], ["O", "1a", 0.1752, 0.619, 0.9269], ["O", "1a", 0.1753, 0.9094, 0.6244], ["O", "1a", 0.1934, 0.2231, 0.4847], ["O", "1a", 0.1993, 0.3854, 0.7745], ["O", "1a", 0.2363, 0.4547, 0.1953], ["O", "1a", 0.2837, 0.7212, 0.408], ["O", "1a", 0.416, 0.763, 0.1308], ["O", "1a", 0.4656, 0.1122, 0.7388], ["O", "1a", 0.5209, 0.9305, 0.3064], ["O", "1a", 0.5708, 0.2799, 0.9145], ["O", "1a", 0.7008, 0.3222, 0.6376], ["O", "1a", 0.7489, 0.5885, 0.8508], ["O", "1a", 0.7856, 0.6574, 0.2716], ["O", "1a", 0.7916, 0.8204, 0.5621], ["O", "1a", 0.8107, 0.4245, 0.1182], ["O", "1a", 0.8118, 0.1328, 0.4219], ["O", "1a", 0.825, 0.4098, 0.3886]]}}, "notes_on_the_results": {"notes": ["DFT reaches this structure both by itself and after a learned potential has taken the relaxation's first steps. No distortion of lower symmetry was looked for, except any that an order of spins or orbitals brings, so the crystal may be unstable against one.", "Another state ties with parallel spins, which are shown by convention.", "The lowest orders that were compared lie within 1 meV per magnetic atom of each other, so in this method the crystal would order only below about 10 K, if at all, unless other pairs of spins couple more strongly.", "The crystal's relaxation began in space group P1 with 27 atoms in the primitive cell, and ended within 0.03 Å of the higher symmetry of space group P-1.", "Through its 6 O, Cu shares corners with 6 P. Through its 6 O, In shares corners with 6 P. Through its 4 O, P1 shares corners with 2 Cu and 2 P (P–O–P 134 to 140°). Through its 4 O, P2 shares corners with 2 In and 2 P (P–O–P 137 to 140°). Through its 4 O, P3 shares corners with 1 Cu, 1 In and 2 P (P–O–P 134 to 137°). That count leaves out Cs.", "The formation energy is relative to bcc Cs, fcc Cu, tetragonal In, black P (measured enthalpies usually start from red P or else from white P, which lies higher) and O₂ molecules.", "Another structure of this formula, one from the Materials Project in space group P1, is level with the crystal, and has nearly the same volume.", "The magnetic order is undecided, since the lowest states are too close to rank with confidence.", "The gap depends on the order: in r²SCAN and on the same k-points, another state, with opposed spins and no net moment, has a gap that is 0.11 eV wider.", "The band gap is direct, at the zone-boundary point k = (0.5, 0, 0). Both edges of the gap belong to the minority spin. The conduction bands are as low at the zone-boundary point k = (0.5, 0.5, 0), to within 0.01 eV. Here k is in the reciprocal axes of the conventional cell.", "Without a U, the gap in r²SCAN of a compound with moments on an open d shell can be several times too narrow."]}, "run_times": {"relaxation_and_ground_state": ["The learned potential PET-MAD, first guess at the structure, which DFT may not use (27 atoms): 17 s on 4 vCPUs (AMD EPYC).", "r²SCAN single point, 14 runs: from 8 s (27 atoms, 36 k-points, spin-polarised, light settings) to 33 s (54 atoms, 18 k-points, spin-polarised, light settings) on 16 vCPUs, summing to 4.8 min.", "r²SCAN relaxation, 7 runs (spin-polarised): from 26 s (27 atoms, 20 k-points, 8 steps) to 1.8 min (54 atoms, 18 k-points, 10 steps) on 16 vCPUs, summing to 8.2 min.", "r²SCAN single point with band energies, 3 runs (27 atoms, 120 k-points, spin-polarised): from 98 s (bands at 15 k-points) to 3.7 min (bands at 132 k-points) on 16 vCPUs (Intel Xeon), summing to 8.2 min.", "Together these used 5.7 vCPU-hours."]}}